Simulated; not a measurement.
{"material": "Ta₂C on InP(110)", "family": "metallic compounds on III–V and II–VI semiconductors", "design": {"semiconductor": "InP", "face": "(110)", "contact": "Ta2C"}, "name": "Ta₂C on InP(110)", "semiconductor": "InP", "semiconductor_face": "(110)", "contact": "Ta2C", "contact_structure": "relaxed from COD 8101059", "contact_space_group": "P-3m1", "spin": "none, so any magnetic order is left out", "terminating_element": null, "segregated_element": null, "method": "Periodic cells of alternating semiconductor and contact, each with two interfaces and its own orientation of the contact, which takes the strain. The learned potential PET-MAD chose each cell's endings and arrangement. Our DFT code then relaxed all but the semiconductor's middle in r²SCAN (PAW, 480 eV). A barrier joins r²SCAN's Fermi level to the bulk's HSE06 band edges through the electrostatic potential in that middle, with spin–orbit coupling in the valence edge. It and the interface energy are means of the cell's two interfaces. The interface energy is against the bulk semiconductor and the strained contact, whose strain energy is the learned potential's, at the chemical potentials given, which are in the middle of any range that is left free, and against the pure element for any added atoms. That with no reservoir has each cell at the potentials that favour it least, of those that the two crystals allow. A relaxation has settled once its forces are under 0.12 eV/Å and the next step promises under 0.03 eV, or once they are under 0.35 eV/Å and two steps have gained under 0.03 eV.", "check_against_measurements": {"summary": "This method failed its comparison with measurements on such contacts. Against 47 published barriers of cleanly laid contacts on III–V crystals, nearly all pure metals and two on an antimony-covered face, it was 0.30 eV off (root mean square), and 0.19 eV too low on average. The difference between two contacts on one crystal was 0.22 eV off, which is worse than the 0.17 eV of predicting none, though the difference between two semiconductors under one metal did beat that. These compounds, the ordered alloys and interface energies are unchecked. So these values are this method's, and aren't known to be a real contact's.", "properties": {}}, "notes": ["every interface is clean and at 0 K; the search lets the outer 3 to 4 Å of each crystal mix, which for a reactive metal can take up most or all of the contact, as that may be only 11 Å thick", "the search is short and can miss the lowest arrangement, and the barriers have no image lowering or band bending", "the k-mesh is shifted to leave out the zone's centre, so states at a band's very edge aren't sampled; a negative barrier means that the Fermi level lies in the band, and its size is rough", "VASP supplied the band edges' small steps from the k-mesh to the true extrema, and the spin–orbit shift"], "caution": "Some of these results are doubtful; see the notes after them.", "electron_barrier_eV": 0.18, "hole_barrier_eV": 1.16, "hse06_band_gap_eV": 1.34, "interface_energy_J_per_m2": 1.05, "interface_energy_with_no_reservoir_J_per_m2": 1.41, "values_are": "means over the cells", "cells_without_a_result": 0, "barrier_standard_error_eV": 0.12, "barrier_standard_error_is": "from these cells' scatter", "chemical_potentials_against_the_elements_eV": {"In": -0.38, "P": -0.38, "Ta": -0.55, "C": -1.1}, "cells": [{"contact_face": "(0001)", "contact_strains_percent": [6.8, 0.2], "area_angstrom2": 98.6, "formula": "C33In45P49Ta67", "electron_barrier_eV": 0.18, "hole_barrier_eV": 1.16, "interface_energy_J_per_m2": 0.81, "rough_electron_barriers_at_the_semiconductors_upper_and_lower_faces_from_the_field_in_its_middle_eV": [-0.03, 0.39], "k_mesh": [4, 2, 1], "largest_force_eV_per_angstrom": 0.087, "relaxation_settled": true, "thickest_mixed_layer_angstrom": 0.6, "contact_atoms": 100, "contact_atoms_over_3.6_angstrom_from_the_semiconductors": 57, "structure_from_the_learned_potential": {"lattice_angstrom": [[8.349, 0.0, 0.0], [0.0, 11.807, 0.0], [-1.727, -1.052, 38.137]], "species": ["Ta", "Ta", "Ta", "Ta", "Ta", "Ta", "Ta", "Ta", "Ta", "Ta", "Ta", "C", "C", "C", "C", "C", "C", "C", "C", "C", "C", "C", "Ta", "Ta", "Ta", "Ta", "Ta", "Ta", "Ta", "Ta", "Ta", "Ta", "Ta", "P", "P", "P", "P", "P", "P", "Ta", "In", "In", "In", "In", "P", "In", "In", "P", "P", "In", "P", "P", "In", "In", "In", "In", "In", "In", "P", "P", "P", "P", "In", "In", "In", "In", "P", "P", "P", "P", "In", "In", "In", "In", "P", "P", "P", "P", "In", "In", "In", "In", "P", "P", "P", "P", "In", "In", "In", "In", "P", "P", "P", "P", "In", "In", "In", "In", "P", "P", "P", "P", "In", "In", "P", "In", "P", "In", "P", "P", "P", "P", "P", "P", "In", "In", "In", "In", "In", "In", "In", "In", "P", "P", "P", "P", "P", "P", "Ta", "Ta", "Ta", "Ta", "Ta", "Ta", "Ta", "Ta", "Ta", "Ta", "Ta", "C", "C", "C", "C", "C", "C", "C", "C", "C", "C", "C", "Ta", "Ta", "Ta", "Ta", "Ta", "Ta", "Ta", "Ta", "Ta", "Ta", "Ta", "Ta", "Ta", "Ta", "Ta", "Ta", "Ta", "Ta", "Ta", "Ta", "Ta", "Ta", "C", "C", "C", "C", "C", "C", "C", "C", "C", "C", "C", "Ta", "Ta", "Ta", "Ta", "Ta", "Ta", "Ta", "Ta", "Ta", "Ta", "Ta"], "cartesian_positions_angstrom": [[3.941, 8.333, -14.727], [6.225, 6.19, -14.722], [7.023, 9.454, -14.716], [0.954, 7.291, -14.69], [0.164, 4.062, -14.681], [7.75, 0.868, -14.681], [1.693, 10.532, -14.684], [4.732, 11.589, -14.68], [3.202, 5.133, -14.661], [2.442, 1.926, -14.655], [5.48, 3.016, -14.648], [7.52, 7.647, -13.553], [5.238, 9.819, -13.546], [2.183, 8.712, -13.493], [4.444, 6.538, -13.485], [6.729, 4.424, -13.474], [1.421, 5.483, -13.472], [8.271, 10.889, -13.465], [0.674, 2.296, -13.452], [2.975, 0.132, -13.448], [5.99, 1.236, -13.44], [3.729, 3.353, -13.406], [5.711, 8.02, -12.434], [7.957, 5.889, -12.353], [3.44, 10.049, -12.337], [4.214, 1.536, -12.271], [7.289, 2.633, -12.258], [1.162, 0.472, -12.255], [6.523, 11.23, -12.252], [1.969, 3.751, -12.25], [0.401, 9.065, -12.241], [4.986, 4.85, -12.207], [2.657, 6.935, -12.161], [1.785, 10.547, -10.574], [6.824, 9.484, -10.537], [7.756, 0.854, -10.506], [0.7, 7.159, -10.499], [4.138, 8.195, -10.49], [3.04, 5.148, -10.459], [6.551, 7.129, -9.929], [4.547, 11.099, -9.9], [0.024, 4.219, -9.838], [2.464, 2.024, -9.858], [5.6, 2.463, -9.739], [5.032, 5.053, -9.55], [0.543, 9.275, -8.628], [8.259, 0.042, -7.404], [6.426, 7.418, -7.377], [2.073, 1.46, -7.374], [0.08, 5.737, -7.363], [6.192, 1.56, -7.337], [2.027, 7.437, -7.322], [4.18, 11.781, -7.254], [4.23, 6.104, -7.192], [2.087, 2.952, -5.218], [2.087, 8.855, -5.218], [6.262, 2.952, -5.218], [6.262, 8.855, -5.218], [0.0, 10.331, -5.218], [0.0, 4.428, -5.218], [4.174, 10.331, -5.218], [4.174, 4.428, -5.218], [4.174, 5.904, -3.131], [4.174, 0.0, -3.131], [0.0, 5.904, -3.131], [0.0, 0.0, -3.131], [2.087, 1.476, -3.131], [2.087, 7.38, -3.131], [6.262, 1.476, -3.131], [6.262, 7.38, -3.131], [6.262, 8.855, -1.044], [6.262, 2.952, -1.044], [2.087, 8.855, -1.044], [2.087, 2.952, -1.044], [4.174, 4.428, -1.044], [4.174, 10.331, -1.044], [0.0, 4.428, -1.044], [0.0, 10.331, -1.044], [0.0, 0.0, 1.044], [0.0, 5.904, 1.044], [4.174, 0.0, 1.044], [4.174, 5.904, 1.044], [6.262, 7.38, 1.044], [6.262, 1.476, 1.044], [2.087, 7.38, 1.044], [2.087, 1.476, 1.044], [2.087, 2.952, 3.131], [2.087, 8.855, 3.131], [6.262, 2.952, 3.131], [6.262, 8.855, 3.131], [0.0, 10.331, 3.131], [0.0, 4.428, 3.131], [4.174, 10.331, 3.131], [4.174, 4.428, 3.131], [4.174, 5.904, 5.218], [4.174, 0.0, 5.218], [0.0, 5.904, 5.218], [0.0, 0.0, 5.218], [2.087, 1.476, 5.218], [2.087, 7.38, 5.218], [6.262, 1.476, 5.218], [6.262, 7.38, 5.218], [2.045, 8.946, 7.161], [6.261, 8.836, 7.25], [4.176, 10.28, 7.265], [6.217, 3.03, 7.278], [8.284, 10.326, 7.287], [2.118, 2.923, 7.324], [0.046, 4.406, 7.391], [4.141, 4.508, 7.45], [6.064, 1.354, 9.216], [6.476, 7.311, 9.257], [2.174, 7.642, 9.262], [1.997, 1.212, 9.27], [8.147, 11.707, 9.402], [0.274, 5.927, 9.462], [4.112, 11.508, 9.475], [4.23, 6.085, 9.569], [1.915, 8.935, 11.452], [6.867, 8.399, 11.456], [1.429, 2.088, 11.524], [5.625, 2.034, 11.544], [4.653, 10.317, 11.89], [3.424, 3.667, 11.973], [7.906, 11.297, 12.004], [0.912, 5.778, 12.035], [6.374, 4.628, 12.049], [4.047, 6.898, 12.085], [6.031, 11.592, 13.707], [8.328, 9.477, 13.752], [2.203, 7.163, 13.765], [5.193, 8.339, 13.765], [4.531, 5.108, 13.773], [1.53, 4.055, 13.781], [7.545, 6.116, 13.782], [3.048, 10.519, 13.816], [3.735, 1.942, 13.854], [0.681, 0.774, 13.862], [6.83, 3.035, 13.913], [6.54, 9.811, 14.924], [0.434, 7.63, 14.949], [3.476, 8.72, 14.959], [5.762, 6.574, 14.979], [2.723, 5.462, 14.987], [4.26, 0.116, 14.988], [1.218, 10.838, 14.993], [5.035, 3.31, 15.014], [7.303, 1.168, 15.015], [8.073, 4.427, 15.015], [1.99, 2.253, 15.029], [7.022, 7.997, 16.146], [1.711, 9.044, 16.168], [3.983, 6.927, 16.18], [4.782, 10.143, 16.188], [5.533, 1.512, 16.208], [0.947, 5.848, 16.205], [2.49, 0.463, 16.212], [7.787, 11.194, 16.212], [3.256, 3.696, 16.215], [0.238, 2.631, 16.22], [6.262, 4.789, 16.221], [0.713, 0.848, 18.621], [6.026, 11.582, 18.616], [2.988, 10.513, 18.61], [1.473, 4.071, 18.622], [6.784, 2.996, 18.624], [3.748, 1.921, 18.624], [2.228, 7.292, 18.604], [7.542, 6.218, 18.608], [4.508, 5.143, 18.614], [8.3, 9.438, 18.605], [5.262, 8.367, 18.6], [1.981, 2.282, 19.837], [7.294, 1.211, 19.836], [4.256, 0.137, 19.832], [2.738, 5.504, 19.824], [8.054, 4.431, 19.829], [5.016, 3.357, 19.832], [3.498, 8.728, 19.816], [0.462, 7.654, 19.817], [5.777, 6.582, 19.818], [1.222, 10.872, 19.829], [6.535, 9.799, 19.822], [2.49, 0.5, 21.05], [7.806, 11.232, 21.044], [4.767, 10.162, 21.034], [3.25, 3.718, 21.044], [0.213, 2.644, 21.05], [5.526, 1.569, 21.047], [4.008, 6.939, 21.022], [0.974, 5.869, 21.033], [6.286, 4.792, 21.033], [1.731, 9.085, 21.031], [7.045, 8.015, 21.028]]}, "structure_relaxed_in_r2scan": {"lattice_angstrom": [[8.349, 0.0, 0.0], [0.0, 11.807, 0.0], [-1.861, -1.102, 38.176]], "species": ["Ta", "Ta", "Ta", "Ta", "Ta", "Ta", "Ta", "Ta", "Ta", "Ta", "Ta", "C", "C", "C", "C", "C", "C", "C", "C", "C", "C", "C", "Ta", "Ta", "Ta", "Ta", "Ta", "Ta", "Ta", "Ta", "Ta", "Ta", "Ta", "P", "P", "P", "P", "P", "P", "Ta", "In", "In", "In", "In", "P", "In", "In", "P", "P", "In", "P", "P", "In", "In", "In", "In", "In", "In", "P", "P", "P", "P", "In", "In", "In", "In", "P", "P", "P", "P", "In", "In", "In", "In", "P", "P", "P", "P", "In", "In", "In", "In", "P", "P", "P", "P", "In", "In", "In", "In", "P", "P", "P", "P", "In", "In", "In", "In", "P", "P", "P", "P", "In", "In", "P", "In", "P", "In", "P", "P", "P", "P", "P", "P", "In", "In", "In", "In", "In", "In", "In", "In", "P", "P", "P", "P", "P", "P", "Ta", "Ta", "Ta", "Ta", "Ta", "Ta", "Ta", "Ta", "Ta", "Ta", "Ta", "C", "C", "C", "C", "C", "C", "C", "C", "C", "C", "C", "Ta", "Ta", "Ta", "Ta", "Ta", "Ta", "Ta", "Ta", "Ta", "Ta", "Ta", "Ta", "Ta", "Ta", "Ta", "Ta", "Ta", "Ta", "Ta", "Ta", "Ta", "Ta", "C", "C", "C", "C", "C", "C", "C", "C", "C", "C", "C", "Ta", "Ta", "Ta", "Ta", "Ta", "Ta", "Ta", "Ta", "Ta", "Ta", "Ta"], "cartesian_positions_angstrom": [[3.952, 8.295, -14.734], [6.224, 6.158, -14.745], [7.041, 9.425, -14.732], [0.958, 7.25, -14.696], [0.164, 4.037, -14.696], [7.758, 0.844, -14.684], [1.702, 10.498, -14.707], [4.757, 11.566, -14.675], [3.21, 5.09, -14.657], [2.459, 1.899, -14.656], [5.473, 2.976, -14.652], [7.516, 7.627, -13.564], [5.252, 9.782, -13.57], [2.19, 8.692, -13.519], [4.454, 6.503, -13.492], [6.725, 4.4, -13.484], [1.409, 5.455, -13.493], [8.277, 10.866, -13.497], [0.673, 2.269, -13.467], [2.991, 0.115, -13.47], [5.993, 1.199, -13.462], [3.732, 3.332, -13.43], [5.718, 7.994, -12.437], [7.935, 5.882, -12.351], [3.46, 10.036, -12.348], [4.226, 1.537, -12.252], [7.278, 2.584, -12.241], [1.162, 0.447, -12.267], [6.539, 11.182, -12.245], [1.965, 3.727, -12.27], [0.421, 9.074, -12.259], [4.995, 4.828, -12.192], [2.625, 6.905, -12.196], [1.81, 10.524, -10.592], [6.869, 9.424, -10.548], [7.759, 0.802, -10.509], [0.672, 7.181, -10.527], [4.103, 8.16, -10.53], [3.004, 5.105, -10.509], [6.456, 7.013, -9.964], [4.584, 10.965, -9.865], [-0.101, 4.259, -9.88], [2.428, 1.942, -9.902], [5.552, 2.446, -9.745], [4.947, 5.014, -9.492], [0.619, 9.295, -8.626], [8.249, 0.003, -7.404], [6.438, 7.454, -7.378], [2.054, 1.457, -7.395], [0.037, 5.738, -7.38], [6.199, 1.552, -7.343], [2.015, 7.436, -7.323], [4.173, 11.783, -7.268], [4.252, 6.166, -7.162], [2.087, 2.952, -5.218], [2.087, 8.855, -5.218], [6.262, 2.952, -5.218], [6.262, 8.855, -5.218], [0.0, 10.331, -5.218], [0.0, 4.428, -5.218], [4.174, 10.331, -5.218], [4.174, 4.428, -5.218], [4.174, 5.904, -3.131], [4.174, 0.0, -3.131], [0.0, 5.904, -3.131], [0.0, 0.0, -3.131], [2.087, 1.476, -3.131], [2.087, 7.38, -3.131], [6.262, 1.476, -3.131], [6.262, 7.38, -3.131], [6.262, 8.855, -1.044], [6.262, 2.952, -1.044], [2.087, 8.855, -1.044], [2.087, 2.952, -1.044], [4.174, 4.428, -1.044], [4.174, 10.331, -1.044], [0.0, 4.428, -1.044], [0.0, 10.331, -1.044], [0.0, 0.0, 1.044], [0.0, 5.904, 1.044], [4.174, 0.0, 1.044], [4.174, 5.904, 1.044], [6.262, 7.38, 1.044], [6.262, 1.476, 1.044], [2.087, 7.38, 1.044], [2.087, 1.476, 1.044], [2.087, 2.952, 3.131], [2.087, 8.855, 3.131], [6.262, 2.952, 3.131], [6.262, 8.855, 3.131], [0.0, 10.331, 3.131], [0.0, 4.428, 3.131], [4.174, 10.331, 3.131], [4.174, 4.428, 3.131], [4.174, 5.904, 5.218], [4.174, 0.0, 5.218], [0.0, 5.904, 5.218], [0.0, 0.0, 5.218], [2.087, 1.476, 5.218], [2.087, 7.38, 5.218], [6.262, 1.476, 5.218], [6.262, 7.38, 5.218], [2.061, 8.962, 7.159], [6.293, 8.845, 7.248], [4.205, 10.276, 7.242], [6.216, 3.052, 7.282], [8.305, 10.343, 7.272], [2.146, 2.924, 7.333], [0.067, 4.405, 7.391], [4.148, 4.542, 7.458], [6.071, 1.382, 9.213], [6.533, 7.334, 9.252], [2.189, 7.694, 9.277], [2.045, 1.195, 9.257], [8.164, 11.755, 9.372], [0.328, 5.934, 9.454], [4.162, 11.485, 9.468], [4.272, 6.171, 9.563], [1.87, 8.931, 11.481], [6.962, 8.308, 11.49], [1.591, 1.971, 11.562], [5.718, 2.024, 11.567], [4.656, 10.352, 11.876], [3.464, 3.699, 11.984], [7.925, 11.334, 11.963], [0.944, 5.736, 12.04], [6.394, 4.684, 12.057], [4.098, 6.864, 12.088], [6.049, 11.563, 13.7], [8.352, 9.505, 13.717], [2.233, 7.16, 13.757], [5.204, 8.378, 13.728], [4.568, 5.128, 13.804], [1.571, 4.044, 13.79], [7.594, 6.102, 13.803], [3.084, 10.534, 13.81], [3.746, 1.934, 13.864], [0.664, 0.765, 13.846], [6.841, 3.039, 13.929], [6.558, 9.799, 14.951], [0.469, 7.646, 14.952], [3.492, 8.738, 14.967], [5.797, 6.599, 14.99], [2.751, 5.477, 15.013], [4.281, 0.12, 15.016], [1.247, 10.852, 15.01], [5.057, 3.312, 15.05], [7.308, 1.173, 15.041], [8.095, 4.433, 15.048], [2.007, 2.248, 15.038], [7.04, 8.021, 16.145], [1.73, 9.064, 16.163], [4.0, 6.95, 16.182], [4.8, 10.159, 16.207], [5.546, 1.519, 16.218], [0.971, 5.853, 16.22], [2.496, 0.47, 16.23], [7.808, 11.194, 16.212], [3.278, 3.713, 16.228], [0.254, 2.648, 16.232], [6.286, 4.794, 16.236], [0.655, 0.81, 18.647], [5.97, 11.544, 18.639], [2.938, 10.468, 18.624], [1.41, 4.033, 18.638], [6.728, 2.956, 18.647], [3.681, 1.887, 18.645], [2.171, 7.249, 18.618], [7.49, 6.184, 18.624], [4.447, 5.112, 18.633], [8.249, 9.409, 18.619], [5.22, 8.333, 18.614], [1.914, 2.247, 19.856], [7.232, 1.178, 19.858], [4.194, 0.106, 19.851], [2.68, 5.47, 19.838], [7.992, 4.399, 19.848], [4.956, 3.327, 19.852], [3.443, 8.692, 19.833], [0.409, 7.619, 19.835], [5.718, 6.55, 19.836], [1.162, 10.836, 19.849], [6.479, 9.768, 19.841], [2.427, 0.466, 21.081], [7.742, 11.207, 21.073], [4.71, 10.131, 21.058], [3.181, 3.692, 21.069], [0.144, 2.621, 21.074], [5.457, 1.547, 21.068], [3.949, 6.914, 21.042], [0.911, 5.829, 21.056], [6.219, 4.768, 21.06], [1.666, 9.049, 21.052], [6.991, 7.984, 21.047]]}}, {"contact_face": "(0001)", "contact_strains_percent": [3.3, -5.1], "area_angstrom2": 98.6, "formula": "C36In52P55Ta72", "electron_barrier_eV": -0.04, "hole_barrier_eV": 1.37, "interface_energy_J_per_m2": 1.14, "k_mesh": [4, 2, 1], "largest_force_eV_per_angstrom": 0.082, "relaxation_settled": true, "thickest_mixed_layer_angstrom": 0.0, "contact_atoms": 108, "contact_atoms_over_3.6_angstrom_from_the_semiconductors": 71, "structure_from_the_learned_potential": {"lattice_angstrom": [[0.0, 5.904, 0.0], [-16.698, 0.0, 0.0], [0.014, -0.48, 42.275]], "species": ["Ta", "Ta", "Ta", "Ta", "Ta", "Ta", "Ta", "Ta", "Ta", "Ta", "Ta", "Ta", "C", "C", "C", "C", "C", "C", "C", "C", "C", "C", "C", "C", "Ta", "Ta", "Ta", "Ta", "Ta", "Ta", "Ta", "Ta", "Ta", "Ta", "Ta", "Ta", "P", "P", "P", "P", "P", "In", "In", "In", "In", "In", "In", "In", "In", "P", "P", "P", "P", "P", "P", "P", "In", "P", "In", "In", "In", "In", "In", "In", "In", "P", "P", "P", "P", "In", "In", "In", "In", "P", "P", "P", "P", "In", "In", "In", "In", "P", "P", "P", "P", "In", "In", "In", "In", "P", "P", "P", "P", "In", "In", "In", "In", "P", "P", "P", "P", "In", "In", "In", "In", "P", "P", "P", "P", "P", "P", "P", "In", "In", "In", "In", "P", "In", "In", "P", "P", "In", "In", "P", "P", "P", "P", "P", "P", "In", "In", "In", "In", "In", "In", "In", "In", "P", "P", "P", "P", "P", "P", "Ta", "Ta", "Ta", "Ta", "Ta", "Ta", "Ta", "Ta", "Ta", "Ta", "Ta", "Ta", "C", "C", "C", "C", "C", "C", "C", "C", "C", "C", "C", "C", "Ta", "Ta", "Ta", "Ta", "Ta", "Ta", "Ta", "Ta", "Ta", "Ta", "Ta", "Ta", "Ta", "Ta", "Ta", "Ta", "Ta", "Ta", "Ta", "Ta", "Ta", "Ta", "Ta", "Ta", "C", "C", "C", "C", "C", "C", "C", "C", "C", "C", "C", "C", "Ta", "Ta", "Ta", "Ta", "Ta", "Ta", "Ta", "Ta", "Ta", "Ta", "Ta", "Ta"], "cartesian_positions_angstrom": [[-11.187, 4.243, -16.402], [-11.184, 1.314, -16.401], [-8.401, 5.748, -16.4], [-8.398, 2.786, -16.396], [-5.63, 1.319, -16.389], [-5.635, 4.273, -16.382], [-13.966, 2.77, -16.36], [-2.86, 2.789, -16.362], [-14.001, 5.735, -16.356], [-0.058, 1.317, -16.35], [-2.866, 5.76, -16.35], [-0.072, 4.242, -16.338], [-10.236, 2.772, -15.168], [-10.215, 5.727, -15.165], [-7.487, 4.275, -15.149], [-4.718, 5.757, -15.124], [-13.004, 4.245, -15.116], [-1.941, 4.269, -15.096], [-13.016, 1.31, -15.091], [-7.46, 1.32, -15.1], [-4.72, 2.792, -15.092], [-15.835, 5.723, -15.077], [-1.936, 1.334, -15.065], [-15.805, 2.768, -15.048], [-12.031, 5.734, -14.012], [-0.952, 5.77, -13.898], [-3.749, 4.271, -13.884], [-9.317, 4.227, -13.88], [-6.547, 2.814, -13.873], [-9.331, 1.304, -13.86], [-14.799, 4.228, -13.854], [-6.527, 5.735, -13.855], [-1.01, 2.795, -13.77], [-14.881, 1.294, -13.768], [-3.823, 1.332, -13.772], [-12.06, 2.784, -13.721], [-2.826, 2.858, -12.035], [-0.094, 1.322, -12.003], [-10.172, 2.731, -12.016], [-13.879, 2.657, -11.962], [-6.02, 1.446, -11.874], [-13.233, 5.38, -11.551], [-16.442, 4.698, -11.546], [-8.404, 5.616, -11.552], [-3.848, 5.684, -11.396], [-6.241, 2.9, -9.574], [-10.415, 3.108, -9.484], [-2.188, 2.879, -9.457], [-14.468, 2.782, -9.367], [-8.259, 4.476, -9.316], [-12.552, 4.5, -9.275], [-4.211, 4.457, -9.244], [-16.665, 4.123, -9.177], [-10.406, 1.553, -7.408], [-6.268, 1.551, -7.372], [-2.116, 1.43, -7.348], [-0.021, 5.876, -7.308], [-14.597, 1.386, -7.272], [-8.324, 0.061, -7.249], [-12.455, 0.056, -7.223], [-4.239, 0.047, -7.211], [-10.436, 2.952, -5.218], [-6.262, 2.952, -5.218], [-2.087, 2.952, -5.218], [-14.611, 2.952, -5.218], [-12.524, 4.428, -5.218], [-8.349, 4.428, -5.218], [-4.174, 4.428, -5.218], [0.0, 4.428, -5.218], [-8.349, 0.0, -3.131], [-4.174, 0.0, -3.131], [0.0, 0.0, -3.131], [-12.524, 0.0, -3.131], [-10.436, 1.476, -3.131], [-6.262, 1.476, -3.131], [-2.087, 1.476, -3.131], [-14.611, 1.476, -3.131], [-6.262, 2.952, -1.044], [-2.087, 2.952, -1.044], [-14.611, 2.952, -1.044], [-10.436, 2.952, -1.044], [-8.349, 4.428, -1.044], [-4.174, 4.428, -1.044], [0.0, 4.428, -1.044], [-12.524, 4.428, -1.044], [-4.174, 0.0, 1.044], [0.0, 0.0, 1.044], [-12.524, 0.0, 1.044], [-8.349, 0.0, 1.044], [-6.262, 1.476, 1.044], [-2.087, 1.476, 1.044], [-14.611, 1.476, 1.044], [-10.436, 1.476, 1.044], [-2.087, 2.952, 3.131], [-14.611, 2.952, 3.131], [-10.436, 2.952, 3.131], [-6.262, 2.952, 3.131], [-4.174, 4.428, 3.131], [0.0, 4.428, 3.131], [-12.524, 4.428, 3.131], [-8.349, 4.428, 3.131], [0.0, 0.0, 5.218], [-12.524, 0.0, 5.218], [-8.349, 0.0, 5.218], [-4.174, 0.0, 5.218], [-2.087, 1.476, 5.218], [-14.611, 1.476, 5.218], [-10.436, 1.476, 5.218], [-6.262, 1.476, 5.218], [-4.185, 4.376, 7.263], [-16.687, 4.398, 7.278], [-8.367, 4.388, 7.284], [-2.096, 2.942, 7.294], [-6.273, 2.921, 7.308], [-10.463, 2.946, 7.323], [-14.591, 2.952, 7.326], [-12.526, 4.468, 7.335], [-16.691, 0.055, 9.263], [-8.392, 5.885, 9.322], [-6.252, 1.324, 9.339], [-2.131, 1.387, 9.346], [-12.537, 0.129, 9.362], [-4.173, 5.765, 9.367], [-10.409, 1.54, 9.501], [-14.651, 1.57, 9.522], [-4.192, 4.088, 11.315], [-12.537, 4.433, 11.331], [-0.202, 4.572, 11.345], [-8.182, 4.412, 11.386], [-6.316, 2.695, 11.438], [-1.981, 2.777, 11.446], [-14.772, 3.172, 11.603], [-10.37, 3.067, 11.624], [-12.603, 5.614, 13.531], [-1.158, 5.458, 13.552], [-7.248, 5.355, 13.584], [-4.163, 5.026, 13.613], [-6.656, 2.28, 14.03], [-1.4, 2.314, 14.058], [-15.009, 0.876, 14.082], [-10.402, 2.312, 14.091], [-10.068, 5.205, 14.154], [-14.947, 3.686, 14.186], [-8.509, 2.294, 15.836], [-0.155, 3.765, 15.861], [-5.748, 0.803, 15.885], [-0.15, 0.84, 15.902], [-5.758, 3.761, 15.903], [-2.951, 2.315, 15.942], [-11.257, 0.806, 15.954], [-11.249, 3.772, 15.955], [-14.09, 5.249, 15.974], [-14.091, 2.284, 16.007], [-2.952, 5.264, 16.041], [-8.576, 5.243, 16.099], [-15.912, 2.305, 17.183], [-4.822, 2.294, 17.179], [-15.916, 5.249, 17.189], [-7.561, 0.84, 17.192], [-2.021, 3.767, 17.194], [-7.57, 3.744, 17.197], [-2.016, 0.846, 17.202], [-4.788, 5.245, 17.213], [-13.134, 3.772, 17.227], [-13.13, 0.81, 17.238], [-10.35, 2.3, 17.251], [-10.372, 5.24, 17.303], [-1.061, 5.252, 18.442], [-1.065, 2.305, 18.457], [-6.613, 5.245, 18.452], [-6.628, 2.291, 18.463], [-12.203, 2.294, 18.479], [-14.99, 3.777, 18.48], [-3.869, 0.832, 18.472], [-14.99, 0.818, 18.483], [-3.87, 3.766, 18.474], [-12.204, 5.244, 18.499], [-9.406, 0.835, 18.496], [-9.4, 3.755, 18.506], [-5.665, 3.779, 20.907], [-5.666, 0.826, 20.908], [-8.448, 5.253, 20.909], [-11.241, 3.776, 20.924], [-8.452, 2.301, 20.921], [-11.241, 0.824, 20.922], [-14.032, 5.253, 20.927], [-0.11, 3.779, 20.922], [-14.029, 2.301, 20.922], [-0.109, 0.826, 20.921], [-2.884, 5.255, 20.908], [-2.886, 2.303, 20.915], [-4.728, 5.254, 22.181], [-4.729, 2.303, 22.183], [-7.51, 0.825, 22.181], [-10.299, 5.253, 22.185], [-7.509, 3.779, 22.182], [-10.299, 2.3, 22.185], [-13.09, 0.824, 22.194], [-15.872, 5.252, 22.2], [-13.091, 3.776, 22.195], [-15.871, 2.302, 22.197], [-1.949, 0.826, 22.191], [-1.949, 3.779, 22.192], [-3.792, 3.78, 23.459], [-3.793, 0.826, 23.456], [-6.569, 5.254, 23.45], [-9.356, 3.777, 23.448], [-6.571, 2.303, 23.451], [-9.358, 0.825, 23.447], [-12.15, 5.251, 23.462], [-14.933, 3.776, 23.476], [-12.146, 2.299, 23.453], [-14.934, 0.824, 23.472], [-1.016, 5.253, 23.476], [-1.013, 2.301, 23.469]]}, "structure_relaxed_in_r2scan": {"lattice_angstrom": [[0.0, 5.904, 0.0], [-16.698, 0.0, 0.0], [0.183, -0.488, 42.29]], "species": ["Ta", "Ta", "Ta", "Ta", "Ta", "Ta", "Ta", "Ta", "Ta", "Ta", "Ta", "Ta", "C", "C", "C", "C", "C", "C", "C", "C", "C", "C", "C", "C", "Ta", "Ta", "Ta", "Ta", "Ta", "Ta", "Ta", "Ta", "Ta", "Ta", "Ta", "Ta", "P", "P", "P", "P", "P", "In", "In", "In", "In", "In", "In", "In", "In", "P", "P", "P", "P", "P", "P", "P", "In", "P", "In", "In", "In", "In", "In", "In", "In", "P", "P", "P", "P", "In", "In", "In", "In", "P", "P", "P", "P", "In", "In", "In", "In", "P", "P", "P", "P", "In", "In", "In", "In", "P", "P", "P", "P", "In", "In", "In", "In", "P", "P", "P", "P", "In", "In", "In", "In", "P", "P", "P", "P", "P", "P", "P", "In", "In", "In", "In", "P", "In", "In", "P", "P", "In", "In", "P", "P", "P", "P", "P", "P", "In", "In", "In", "In", "In", "In", "In", "In", "P", "P", "P", "P", "P", "P", "Ta", "Ta", "Ta", "Ta", "Ta", "Ta", "Ta", "Ta", "Ta", "Ta", "Ta", "Ta", "C", "C", "C", "C", "C", "C", "C", "C", "C", "C", "C", "C", "Ta", "Ta", "Ta", "Ta", "Ta", "Ta", "Ta", "Ta", "Ta", "Ta", "Ta", "Ta", "Ta", "Ta", "Ta", "Ta", "Ta", "Ta", "Ta", "Ta", "Ta", "Ta", "Ta", "Ta", "C", "C", "C", "C", "C", "C", "C", "C", "C", "C", "C", "C", "Ta", "Ta", "Ta", "Ta", "Ta", "Ta", "Ta", "Ta", "Ta", "Ta", "Ta", "Ta"], "cartesian_positions_angstrom": [[-11.185, 4.246, -16.417], [-11.181, 1.316, -16.418], [-8.395, 5.745, -16.393], [-8.395, 2.785, -16.386], [-5.631, 1.307, -16.398], [-5.618, 4.264, -16.412], [-13.975, 2.779, -16.385], [-2.854, 2.776, -16.378], [-13.98, 5.735, -16.39], [-0.063, 1.3, -16.386], [-2.851, 5.748, -16.385], [-0.06, 4.226, -16.387], [-10.227, 2.774, -15.163], [-10.209, 5.725, -15.19], [-7.455, 4.279, -15.161], [-4.692, 5.739, -15.139], [-13.002, 4.248, -15.136], [-1.91, 4.258, -15.144], [-13.005, 1.316, -15.121], [-7.451, 1.322, -15.114], [-4.692, 2.772, -15.132], [-15.824, 5.714, -15.13], [-1.907, 1.316, -15.122], [-15.781, 2.761, -15.115], [-12.0, 5.739, -14.019], [-0.923, 5.763, -13.922], [-3.701, 4.243, -13.894], [-9.28, 4.237, -13.871], [-6.492, 2.82, -13.905], [-9.325, 1.3, -13.868], [-14.795, 4.21, -13.877], [-6.491, 5.73, -13.864], [-0.96, 2.764, -13.829], [-14.847, 1.302, -13.827], [-3.75, 1.312, -13.805], [-12.035, 2.782, -13.754], [-2.787, 2.805, -12.03], [-0.03, 1.323, -11.987], [-10.093, 2.712, -11.995], [-13.846, 2.623, -11.956], [-6.098, 1.518, -11.858], [-13.069, 5.366, -11.555], [-16.484, 4.629, -11.584], [-8.424, 5.568, -11.558], [-4.127, 5.575, -11.464], [-6.275, 2.882, -9.541], [-10.433, 3.122, -9.476], [-2.212, 2.903, -9.46], [-14.492, 2.783, -9.37], [-8.28, 4.491, -9.308], [-12.585, 4.49, -9.246], [-4.251, 4.452, -9.256], [-16.679, 4.124, -9.19], [-10.412, 1.555, -7.391], [-6.28, 1.536, -7.328], [-2.126, 1.444, -7.346], [-0.032, 5.876, -7.334], [-14.616, 1.393, -7.258], [-8.335, 0.06, -7.25], [-12.47, 0.067, -7.227], [-4.242, 0.046, -7.231], [-10.436, 2.952, -5.218], [-6.262, 2.952, -5.218], [-2.087, 2.952, -5.218], [-14.611, 2.952, -5.218], [-12.524, 4.428, -5.218], [-8.349, 4.428, -5.218], [-4.174, 4.428, -5.218], [0.0, 4.428, -5.218], [-8.349, 0.0, -3.131], [-4.174, 0.0, -3.131], [0.0, 0.0, -3.131], [-12.524, 0.0, -3.131], [-10.436, 1.476, -3.131], [-6.262, 1.476, -3.131], [-2.087, 1.476, -3.131], [-14.611, 1.476, -3.131], [-6.262, 2.952, -1.044], [-2.087, 2.952, -1.044], [-14.611, 2.952, -1.044], [-10.436, 2.952, -1.044], [-8.349, 4.428, -1.044], [-4.174, 4.428, -1.044], [0.0, 4.428, -1.044], [-12.524, 4.428, -1.044], [-4.174, 0.0, 1.044], [0.0, 0.0, 1.044], [-12.524, 0.0, 1.044], [-8.349, 0.0, 1.044], [-6.262, 1.476, 1.044], [-2.087, 1.476, 1.044], [-14.611, 1.476, 1.044], [-10.436, 1.476, 1.044], [-2.087, 2.952, 3.131], [-14.611, 2.952, 3.131], [-10.436, 2.952, 3.131], [-6.262, 2.952, 3.131], [-4.174, 4.428, 3.131], [0.0, 4.428, 3.131], [-12.524, 4.428, 3.131], [-8.349, 4.428, 3.131], [0.0, 0.0, 5.218], [-12.524, 0.0, 5.218], [-8.349, 0.0, 5.218], [-4.174, 0.0, 5.218], [-2.087, 1.476, 5.218], [-14.611, 1.476, 5.218], [-10.436, 1.476, 5.218], [-6.262, 1.476, 5.218], [-4.195, 4.391, 7.254], [-16.702, 4.418, 7.282], [-8.379, 4.399, 7.278], [-2.106, 2.956, 7.299], [-6.28, 2.935, 7.308], [-10.477, 2.954, 7.33], [-14.605, 2.962, 7.337], [-12.54, 4.484, 7.336], [-16.72, 0.086, 9.276], [-8.408, 5.91, 9.317], [-6.267, 1.34, 9.311], [-2.161, 1.416, 9.341], [-12.56, 0.146, 9.383], [-4.188, 5.774, 9.371], [-10.432, 1.564, 9.495], [-14.673, 1.599, 9.526], [-4.241, 4.123, 11.316], [-12.573, 4.47, 11.362], [-0.26, 4.597, 11.349], [-8.211, 4.477, 11.391], [-6.373, 2.744, 11.39], [-2.039, 2.799, 11.459], [-14.82, 3.23, 11.605], [-10.388, 3.113, 11.62], [-12.614, 5.692, 13.536], [-1.183, 5.372, 13.589], [-7.275, 5.33, 13.623], [-4.254, 5.116, 13.594], [-6.687, 2.288, 13.978], [-1.487, 2.277, 14.06], [-15.037, 0.905, 14.111], [-10.5, 2.326, 14.079], [-10.092, 5.105, 14.169], [-14.95, 3.655, 14.194], [-8.568, 2.279, 15.839], [-0.182, 3.742, 15.881], [-5.796, 0.809, 15.869], [-0.18, 0.832, 15.906], [-5.811, 3.736, 15.884], [-3.009, 2.31, 15.978], [-11.269, 0.792, 15.937], [-11.289, 3.747, 16.003], [-14.136, 5.236, 15.975], [-14.129, 2.269, 16.048], [-3.002, 5.256, 15.995], [-8.622, 5.239, 16.115], [-15.925, 2.291, 17.226], [-4.86, 2.287, 17.188], [-15.941, 5.236, 17.218], [-7.597, 0.832, 17.202], [-2.06, 3.765, 17.2], [-7.61, 3.736, 17.206], [-2.061, 0.834, 17.203], [-4.825, 5.237, 17.201], [-13.155, 3.762, 17.255], [-13.148, 0.791, 17.253], [-10.389, 2.282, 17.26], [-10.402, 5.231, 17.332], [-1.079, 5.244, 18.429], [-1.092, 2.296, 18.449], [-6.646, 5.236, 18.451], [-6.645, 2.286, 18.442], [-12.205, 2.275, 18.502], [-15.003, 3.768, 18.506], [-3.893, 0.822, 18.474], [-15.008, 0.803, 18.515], [-3.894, 3.763, 18.481], [-12.207, 5.234, 18.515], [-9.413, 0.826, 18.516], [-9.413, 3.741, 18.523], [-5.607, 3.766, 20.915], [-5.608, 0.817, 20.918], [-8.395, 5.24, 20.923], [-11.186, 3.766, 20.929], [-8.391, 2.29, 20.938], [-11.186, 0.814, 20.932], [-13.973, 5.243, 20.933], [-0.049, 3.766, 20.922], [-13.973, 2.291, 20.924], [-0.048, 0.812, 20.921], [-2.83, 5.242, 20.897], [-2.825, 2.29, 20.904], [-4.651, 5.24, 22.178], [-4.654, 2.291, 22.179], [-7.436, 0.815, 22.187], [-10.221, 5.244, 22.188], [-7.435, 3.767, 22.188], [-10.222, 2.291, 22.189], [-13.017, 0.814, 22.197], [-15.799, 5.241, 22.196], [-13.015, 3.766, 22.196], [-15.801, 2.29, 22.2], [-1.876, 0.812, 22.182], [-1.878, 3.767, 22.179], [-3.702, 3.765, 23.445], [-3.708, 0.812, 23.445], [-6.485, 5.242, 23.447], [-9.271, 3.769, 23.453], [-6.482, 2.291, 23.454], [-9.272, 0.819, 23.452], [-12.056, 5.243, 23.468], [-14.841, 3.765, 23.468], [-12.062, 2.29, 23.451], [-14.846, 0.815, 23.464], [-0.925, 5.239, 23.465], [-0.932, 2.288, 23.457]]}}, {"contact_face": "(10-11)", "contact_strains_percent": [-0.9, -5.3], "area_angstrom2": 98.6, "formula": "C30In41P49Ta73", "electron_barrier_eV": 0.39, "hole_barrier_eV": 0.95, "interface_energy_J_per_m2": 1.18, "rough_electron_barriers_at_the_semiconductors_upper_and_lower_faces_from_the_field_in_its_middle_eV": [0.23, 0.55], "depth_of_the_deepest_atom_whose_bonding_differs_from_the_bulks_angstrom": 4.0, "k_mesh": [4, 2, 1], "largest_force_eV_per_angstrom": 0.103, "relaxation_settled": true, "thickest_mixed_layer_angstrom": 1.0, "contact_atoms": 103, "contact_atoms_over_3.6_angstrom_from_the_semiconductors": 67, "structure_from_the_learned_potential": {"lattice_angstrom": [[4.174, 5.904, 0.0], [-12.523, 5.904, 0.0], [6.452, -2.563, 37.36]], "species": ["Ta", "Ta", "Ta", "Ta", "Ta", "Ta", "Ta", "Ta", "Ta", "Ta", "Ta", "Ta", "C", "C", "C", "C", "C", "C", "Ta", "Ta", "Ta", "Ta", "Ta", "Ta", "Ta", "Ta", "Ta", "Ta", "Ta", "Ta", "P", "P", "P", "P", "P", "P", "P", "P", "Ta", "In", "In", "In", "In", "P", "P", "In", "In", "P", "P", "In", "In", "In", "In", "In", "In", "P", "P", "P", "P", "In", "In", "In", "In", "P", "P", "P", "P", "In", "In", "In", "In", "P", "P", "P", "P", "In", "In", "In", "In", "P", "P", "P", "P", "In", "In", "In", "In", "P", "P", "P", "P", "In", "In", "In", "In", "P", "P", "P", "P", "P", "In", "In", "P", "In", "In", "P", "P", "In", "P", "In", "P", "P", "In", "In", "In", "P", "P", "P", "P", "P", "P", "Ta", "Ta", "Ta", "Ta", "Ta", "Ta", "Ta", "Ta", "Ta", "Ta", "Ta", "Ta", "C", "C", "C", "C", "C", "C", "Ta", "Ta", "Ta", "Ta", "Ta", "Ta", "Ta", "Ta", "Ta", "Ta", "Ta", "Ta", "C", "C", "C", "C", "C", "C", "Ta", "Ta", "Ta", "Ta", "Ta", "Ta", "Ta", "Ta", "Ta", "Ta", "Ta", "Ta", "C", "C", "C", "C", "C", "C", "Ta", "Ta", "Ta", "Ta", "Ta", "Ta", "Ta", "Ta", "Ta", "Ta", "Ta", "Ta", "C", "C", "C", "C", "C", "C"], "cartesian_positions_angstrom": [[-9.316, 8.907, -15.036], [2.511, 5.952, -15.012], [-8.63, 5.958, -15.011], [-2.377, 3.033, -14.981], [-3.768, 8.946, -14.963], [-3.079, 5.997, -14.958], [0.52, 2.12, -14.694], [-0.882, 8.034, -14.659], [-6.412, 7.999, -14.668], [-7.123, 10.965, -14.675], [-5.744, 5.064, -14.638], [-0.184, 5.089, -14.637], [-8.292, 7.57, -13.693], [-2.039, 4.674, -13.63], [-1.322, 1.65, -13.63], [-8.994, 10.512, -13.634], [-7.636, 4.635, -13.585], [-2.729, 7.632, -13.578], [1.008, 7.127, -12.612], [1.678, 4.132, -12.627], [-4.583, 7.144, -12.578], [-10.089, 7.208, -12.502], [-5.346, 10.177, -12.444], [-3.832, 4.257, -12.427], [-7.914, 9.157, -12.358], [-1.043, 3.294, -12.312], [-0.274, 0.318, -12.275], [-7.365, 6.248, -12.255], [-1.695, 6.303, -12.231], [-6.561, 3.349, -12.191], [0.743, 2.309, -10.988], [-4.671, 2.254, -10.934], [-5.477, 5.455, -10.826], [2.011, 5.743, -10.778], [-4.183, 8.724, -10.66], [-1.973, 4.641, -10.48], [-8.581, 7.819, -10.388], [-9.148, 5.727, -10.405], [-6.163, 7.68, -9.985], [-7.474, 10.639, -9.851], [-3.419, 3.306, -8.857], [1.067, 3.621, -8.831], [-6.708, 3.65, -8.753], [-6.163, 7.469, -7.476], [-2.065, 1.577, -7.398], [-8.258, 5.895, -7.41], [-4.152, 5.803, -7.388], [-10.354, 7.516, -7.354], [-2.07, 7.337, -7.348], [-12.408, 5.947, -7.357], [0.084, 5.893, -7.326], [-6.262, 8.855, -5.218], [-6.262, 2.952, -5.218], [-10.436, 8.855, -5.218], [-2.087, 2.952, -5.218], [-8.349, 4.428, -5.218], [-4.174, 4.428, -5.218], [-8.349, 10.331, -5.218], [0.0, 4.428, -5.218], [-8.349, 5.904, -3.131], [-4.174, 5.904, -3.131], [-12.524, 5.904, -3.131], [0.0, 5.904, -3.131], [-6.262, 7.38, -3.131], [-2.087, 7.38, -3.131], [-10.436, 7.38, -3.131], [-2.087, 1.476, -3.131], [-6.262, 8.855, -1.044], [-6.262, 2.952, -1.044], [-10.436, 8.855, -1.044], [-2.087, 2.952, -1.044], [-8.349, 4.428, -1.044], [-4.174, 4.428, -1.044], [-8.349, 10.331, -1.044], [0.0, 4.428, -1.044], [-8.349, 5.904, 1.044], [-4.174, 5.904, 1.044], [-12.524, 5.904, 1.044], [0.0, 5.904, 1.044], [-6.262, 7.38, 1.044], [-2.087, 7.38, 1.044], [-10.436, 7.38, 1.044], [-2.087, 1.476, 1.044], [-6.262, 8.855, 3.131], [-6.262, 2.952, 3.131], [-10.436, 8.855, 3.131], [-2.087, 2.952, 3.131], [-8.349, 4.428, 3.131], [-4.174, 4.428, 3.131], [-8.349, 10.331, 3.131], [0.0, 4.428, 3.131], [-8.349, 5.904, 5.218], [-4.174, 5.904, 5.218], [-12.524, 5.904, 5.218], [0.0, 5.904, 5.218], [-6.262, 7.38, 5.218], [-2.087, 7.38, 5.218], [-10.436, 7.38, 5.218], [-2.087, 1.476, 5.218], [-0.014, 4.198, 7.128], [-6.238, 9.061, 7.181], [-6.341, 3.099, 7.201], [-4.148, 4.368, 7.247], [-10.341, 8.789, 7.358], [-2.142, 2.745, 7.366], [-8.357, 10.409, 7.46], [-8.338, 4.658, 7.496], [-4.386, 6.088, 9.044], [-2.114, 7.313, 9.123], [-0.527, 5.318, 9.26], [-6.346, 7.701, 9.324], [-10.612, 7.311, 9.492], [-1.731, 1.191, 9.691], [-8.258, 5.96, 9.944], [-7.977, 11.021, 10.11], [-1.82, 3.554, 10.89], [-1.934, 8.005, 11.168], [-5.648, 8.591, 11.261], [1.486, 2.574, 11.326], [0.689, 5.798, 11.422], [-4.83, 5.508, 11.433], [2.646, 4.616, 12.516], [-8.66, 4.622, 12.618], [-2.273, 1.702, 12.657], [-9.23, 7.55, 12.661], [-3.806, 7.573, 12.689], [-2.987, 4.643, 12.748], [-0.155, 3.772, 12.866], [-6.483, 6.655, 12.936], [-5.755, 3.758, 12.963], [-7.112, 9.625, 12.965], [0.587, 0.803, 12.987], [-0.881, 6.753, 13.054], [2.889, 6.236, 13.96], [-8.973, 9.17, 13.974], [-3.441, 9.223, 14.001], [-8.298, 6.208, 14.031], [-2.718, 6.27, 14.068], [-1.971, 3.297, 14.058], [-3.861, 2.849, 15.045], [1.703, 2.859, 15.024], [-10.143, 5.815, 15.044], [1.042, 5.806, 15.042], [-5.29, 8.769, 15.077], [-4.586, 5.813, 15.091], [-8.635, 10.793, 15.35], [-7.268, 4.911, 15.392], [-0.957, 1.95, 15.37], [-7.946, 7.842, 15.382], [-2.402, 7.897, 15.42], [-1.663, 4.917, 15.42], [2.045, 4.46, 16.417], [-2.821, 1.508, 16.426], [-3.529, 4.465, 16.45], [-4.25, 7.43, 16.459], [-9.118, 4.474, 16.448], [-9.804, 7.422, 16.423], [-6.8, 9.933, 17.492], [-11.655, 6.976, 17.486], [0.189, 4.015, 17.476], [-0.509, 6.965, 17.484], [-5.392, 4.017, 17.489], [-6.107, 6.978, 17.499], [-9.46, 9.027, 17.823], [2.379, 6.067, 17.821], [-2.494, 3.12, 17.827], [-3.205, 6.087, 17.844], [-3.912, 9.043, 17.85], [-8.778, 6.083, 17.84], [0.521, 5.628, 18.869], [-4.355, 2.677, 18.869], [-5.065, 5.636, 18.879], [-5.77, 8.595, 18.885], [-10.633, 5.641, 18.881], [1.208, 2.681, 18.874], [-8.317, 11.104, 19.93], [-0.649, 2.23, 19.921], [-1.338, 5.176, 19.907], [-2.042, 8.134, 19.907], [-6.926, 5.191, 19.92], [-7.628, 8.156, 19.939], [1.543, 4.287, 20.263], [0.849, 7.241, 20.261], [-4.028, 4.295, 20.259], [-4.738, 7.256, 20.268], [-5.434, 10.207, 20.272], [-10.294, 7.25, 20.277], [-1.005, 6.792, 21.292], [-5.884, 3.842, 21.3], [-6.594, 6.812, 21.318], [-7.29, 9.769, 21.328], [0.37, 0.903, 21.326], [-0.314, 3.834, 21.308]]}, "structure_relaxed_in_r2scan": {"lattice_angstrom": [[4.174, 5.904, 0.0], [-12.523, 5.904, 0.0], [6.446, -2.666, 37.438]], "species": ["Ta", "Ta", "Ta", "Ta", "Ta", "Ta", "Ta", "Ta", "Ta", "Ta", "Ta", "Ta", "C", "C", "C", "C", "C", "C", "Ta", "Ta", "Ta", "Ta", "Ta", "Ta", "Ta", "Ta", "Ta", "Ta", "Ta", "Ta", "P", "P", "P", "P", "P", "P", "P", "P", "Ta", "In", "In", "In", "In", "P", "P", "In", "In", "P", "P", "In", "In", "In", "In", "In", "In", "P", "P", "P", "P", "In", "In", "In", "In", "P", "P", "P", "P", "In", "In", "In", "In", "P", "P", "P", "P", "In", "In", "In", "In", "P", "P", "P", "P", "In", "In", "In", "In", "P", "P", "P", "P", "In", "In", "In", "In", "P", "P", "P", "P", "P", "In", "In", "P", "In", "In", "P", "P", "In", "P", "In", "P", "P", "In", "In", "In", "P", "P", "P", "P", "P", "P", "Ta", "Ta", "Ta", "Ta", "Ta", "Ta", "Ta", "Ta", "Ta", "Ta", "Ta", "Ta", "C", "C", "C", "C", "C", "C", "Ta", "Ta", "Ta", "Ta", "Ta", "Ta", "Ta", "Ta", "Ta", "Ta", "Ta", "Ta", "C", "C", "C", "C", "C", "C", "Ta", "Ta", "Ta", "Ta", "Ta", "Ta", "Ta", "Ta", "Ta", "Ta", "Ta", "Ta", "C", "C", "C", "C", "C", "C", "Ta", "Ta", "Ta", "Ta", "Ta", "Ta", "Ta", "Ta", "Ta", "Ta", "Ta", "Ta", "C", "C", "C", "C", "C", "C"], "cartesian_positions_angstrom": [[-9.315, 8.943, -15.067], [2.506, 5.989, -15.039], [-8.638, 5.995, -15.021], [-2.364, 3.052, -15.019], [-3.759, 8.971, -14.988], [-3.063, 6.015, -15.014], [0.517, 2.173, -14.734], [-0.886, 8.093, -14.712], [-6.44, 8.079, -14.69], [-7.144, 11.032, -14.708], [-5.756, 5.131, -14.682], [-0.192, 5.142, -14.687], [-8.3, 7.613, -13.698], [-2.036, 4.694, -13.67], [-1.334, 1.697, -13.666], [-9.02, 10.555, -13.677], [-7.641, 4.668, -13.622], [-2.723, 7.656, -13.628], [1.005, 7.151, -12.641], [1.648, 4.124, -12.656], [-4.573, 7.143, -12.634], [-10.112, 7.217, -12.517], [-5.346, 10.207, -12.438], [-3.837, 4.291, -12.458], [-7.952, 9.247, -12.373], [-1.034, 3.326, -12.322], [-0.314, 0.367, -12.303], [-7.357, 6.286, -12.283], [-1.681, 6.332, -12.274], [-6.573, 3.369, -12.225], [0.73, 2.31, -10.951], [-4.662, 2.277, -10.939], [-5.47, 5.474, -10.859], [1.956, 5.739, -10.793], [-4.172, 8.696, -10.678], [-2.051, 4.685, -10.513], [-8.558, 7.879, -10.413], [-9.134, 5.755, -10.386], [-6.154, 7.661, -9.972], [-7.511, 10.722, -9.893], [-3.414, 3.287, -8.839], [1.08, 3.58, -8.784], [-6.664, 3.613, -8.721], [-6.174, 7.442, -7.481], [-2.058, 1.57, -7.396], [-8.251, 5.832, -7.471], [-4.161, 5.788, -7.401], [-10.33, 7.504, -7.342], [-2.068, 7.307, -7.349], [-12.388, 5.936, -7.366], [0.099, 5.874, -7.328], [-6.262, 8.855, -5.218], [-6.262, 2.952, -5.218], [-10.436, 8.855, -5.218], [-2.087, 2.952, -5.218], [-8.349, 4.428, -5.218], [-4.174, 4.428, -5.218], [-8.349, 10.331, -5.218], [0.0, 4.428, -5.218], [-8.349, 5.904, -3.131], [-4.174, 5.904, -3.131], [-12.524, 5.904, -3.131], [0.0, 5.904, -3.131], [-6.262, 7.38, -3.131], [-2.087, 7.38, -3.131], [-10.436, 7.38, -3.131], [-2.087, 1.476, -3.131], [-6.262, 8.855, -1.044], [-6.262, 2.952, -1.044], [-10.436, 8.855, -1.044], [-2.087, 2.952, -1.044], [-8.349, 4.428, -1.044], [-4.174, 4.428, -1.044], [-8.349, 10.331, -1.044], [0.0, 4.428, -1.044], [-8.349, 5.904, 1.044], [-4.174, 5.904, 1.044], [-12.524, 5.904, 1.044], [0.0, 5.904, 1.044], [-6.262, 7.38, 1.044], [-2.087, 7.38, 1.044], [-10.436, 7.38, 1.044], [-2.087, 1.476, 1.044], [-6.262, 8.855, 3.131], [-6.262, 2.952, 3.131], [-10.436, 8.855, 3.131], [-2.087, 2.952, 3.131], [-8.349, 4.428, 3.131], [-4.174, 4.428, 3.131], [-8.349, 10.331, 3.131], [0.0, 4.428, 3.131], [-8.349, 5.904, 5.218], [-4.174, 5.904, 5.218], [-12.524, 5.904, 5.218], [0.0, 5.904, 5.218], [-6.262, 7.38, 5.218], [-2.087, 7.38, 5.218], [-10.436, 7.38, 5.218], [-2.087, 1.476, 5.218], [-0.013, 4.214, 7.127], [-6.25, 9.08, 7.178], [-6.346, 3.119, 7.179], [-4.14, 4.368, 7.243], [-10.34, 8.798, 7.352], [-2.125, 2.747, 7.364], [-8.374, 10.44, 7.473], [-8.348, 4.667, 7.478], [-4.37, 6.118, 9.015], [-2.106, 7.351, 9.115], [-0.551, 5.344, 9.246], [-6.335, 7.705, 9.323], [-10.656, 7.325, 9.466], [-1.711, 1.164, 9.685], [-8.33, 5.97, 9.918], [-7.946, 10.984, 10.175], [-1.774, 3.545, 10.879], [-1.901, 8.024, 11.176], [-5.634, 8.609, 11.249], [1.499, 2.561, 11.325], [0.683, 5.809, 11.387], [-4.816, 5.5, 11.396], [2.654, 4.62, 12.519], [-8.62, 4.634, 12.593], [-2.258, 1.704, 12.657], [-9.23, 7.547, 12.688], [-3.77, 7.584, 12.691], [-2.982, 4.66, 12.74], [-0.147, 3.797, 12.855], [-6.47, 6.682, 12.921], [-5.733, 3.784, 12.978], [-7.1, 9.66, 12.959], [0.59, 0.837, 13.02], [-0.86, 6.759, 13.062], [2.883, 6.244, 13.985], [-8.958, 9.181, 13.981], [-3.425, 9.226, 14.001], [-8.289, 6.215, 14.049], [-2.715, 6.27, 14.071], [-1.967, 3.311, 14.065], [-3.846, 2.83, 15.044], [1.719, 2.839, 15.049], [-10.122, 5.788, 15.065], [1.047, 5.776, 15.062], [-5.268, 8.748, 15.085], [-4.574, 5.799, 15.112], [-8.64, 10.809, 15.36], [-7.27, 4.919, 15.388], [-0.968, 1.97, 15.388], [-7.942, 7.86, 15.392], [-2.4, 7.902, 15.416], [-1.673, 4.93, 15.429], [2.046, 4.449, 16.452], [-2.824, 1.495, 16.445], [-3.529, 4.452, 16.461], [-4.24, 7.417, 16.475], [-9.108, 4.458, 16.466], [-9.797, 7.407, 16.451], [-6.785, 9.895, 17.521], [-11.648, 6.94, 17.515], [0.196, 3.978, 17.51], [-0.503, 6.936, 17.504], [-5.385, 3.977, 17.508], [-6.09, 6.942, 17.528], [-9.474, 9.024, 17.841], [2.362, 6.072, 17.842], [-2.51, 3.118, 17.85], [-3.216, 6.076, 17.858], [-3.918, 9.035, 17.854], [-8.785, 6.074, 17.856], [0.512, 5.599, 18.898], [-4.361, 2.647, 18.897], [-5.066, 5.601, 18.903], [-5.769, 8.562, 18.909], [-10.633, 5.611, 18.908], [1.202, 2.653, 18.908], [-8.308, 11.046, 19.964], [-0.65, 2.183, 19.966], [-1.335, 5.125, 19.945], [-2.038, 8.076, 19.944], [-6.916, 5.132, 19.957], [-7.622, 8.09, 19.966], [1.53, 4.271, 20.299], [0.829, 7.218, 20.295], [-4.043, 4.263, 20.28], [-4.75, 7.231, 20.292], [-5.443, 10.174, 20.294], [-10.313, 7.227, 20.301], [-1.019, 6.745, 21.34], [-5.893, 3.788, 21.33], [-6.599, 6.752, 21.351], [-7.293, 9.713, 21.354], [0.356, 0.855, 21.356], [-0.332, 3.792, 21.356]]}}], "notes_on_the_results": {"notes": ["in cells 1 and 3 the two interfaces together are rich in the semiconductor's anions, as the search could choose among a face's endings and add atoms; a real contact with fewer to draw on could have another barrier", "at electron barriers under 0.09 eV the Fermi level is inside r²SCAN's own conduction band, whose electrons may hold the barrier up", "the search could add or remove atoms at the chemical potentials given, as if from a reservoir, and the interface energy includes what that gained; had the two crystals been their only source, with pure elements left over, the same cells would give 1.41 J/m², or less if those elements reacted in turn"]}, "run_times": ["structure search with the learned potential PET-MAD, 4 runs (193 to 215 atoms): 1,261 to 1,491 s each on 16 vCPUs (AMD EPYC).", "r²SCAN relaxation in our DFT code, 3 runs (193 to 215 atoms): 305 to 1,038 s each on 16 vCPUs (AMD EPYC).", "r²SCAN single point in our DFT code (194 atoms): 1,371 s on 16 vCPUs (AMD EPYC).", "r²SCAN single point in our DFT code (215 atoms): 125 s on 60 vCPUs (Intel Xeon).", "r²SCAN single point in our DFT code (193 atoms): 194 s on 16 vCPUs (AMD EPYC)."]}